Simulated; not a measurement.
{"formula": "BaPd3Sn2", "space_group": "P6mm", "property": "surface energy and work function", "of": {"face": "(0 0 0 1)", "terminations": ["2 Sn, with Ba at 0.86 Å beneath it as cut", "3 Pd, with Ba at 1.29 Å beneath it as cut"]}, "method": {"name": "r²SCAN on a slab", "program": "dft", "known_error": "In our r²SCAN tests, work functions were 0.2 eV too low on average and up to 0.7 (37 faces of 16 crystals), and five elements' mean surface energies within 21% of measurement; compounds' are untested."}, "notes": ["The surface stress is rough: in our test on one face of a metal, it went from 0.8 to 1.9 N/m with the mesh and the thickness.", "The cut breaks 18.6 Pd–Sn (2.70 Å) and 3.1 Ba–Ba (4.20 Å) bonds per nm², for the two new faces together.", "The slab's two sides differ, so its energy and stress are their means, and any pair of numbers is in the order of the terminations.", "The slab is bare and stoichiometric. A learned potential (PET-OMat) chose its cut and starting positions, from which r²SCAN relaxed it, with its middle held. A reconstruction may have been missed, and no other thickness was tried.", "The values leave out spin–orbit coupling."], "values": {"mean_surface_energy_J_per_m2": 0.85, "work_function_eV": [4.09, 3.87], "mean_tensile_surface_stress_averaged_over_directions_N_per_m": 0.2, "outer_atoms_move_out_from_slab_middle_A": [{"Sn": -0.05}, {"Pd": -0.2}]}, "structure": {"cell": {"a": 6.104, "c": 4.199}, "sites": [["Ba", "1a", 0, 0, 0], ["Pd", "3c", 0.5, 0, 0.3061], ["Sn", "2b", "1/3", "2/3", 0.7945]], "relaxed_in": "r²SCAN", "starting_structure": "a calculated one, made by putting other elements into a structure from the Materials Project or the Crystallography Open Database and relaxing it with the learned potential PET-OMat", "slab": {"atoms": 24, "thickness_A": 16.8, "surface_cell": {"a": 6.1, "b": 6.1, "gamma": 120.0}}}, "ground_state": {"method": "r²SCAN", "program": "dft", "energy_above_hull_meV_per_atom": 42, "magnetic_order": "none"}, "notes_on_the_results": {"notes": ["Another cut of this face gives 0.85 J/m², as the mean of its two sides."]}, "run_times": {"this_property": ["The learned potential PET-OMat, first guess at the structure, which DFT may not use (6 atoms): 9 s on 4 vCPUs (Intel Xeon).", "The learned potential PET-OMat, screening and relaxations of candidate slabs, 3 runs (at most 112 atoms): from 48 s (1 face) to 3.4 min (11 faces) on 16 vCPUs (Intel Xeon), summing to 5.1 min.", "r²SCAN relaxation in a fixed cell, 5 runs (cell with vacuum): from 15 s (24 atoms, 36 k-points, 4 steps) to 2.5 min (48 atoms, 24 k-points, 5 steps) on 16 vCPUs, summing to 5.2 min.", "r²SCAN single point, 7 runs: from 20 s (12 atoms, 864 k-points) to 86 s (48 atoms, 54 k-points, cell with vacuum) on 16 vCPUs, summing to 5.3 min.", "r²SCAN single point, 2 runs (6 atoms): 25 s (1,296 k-points) and 1.9 min (1,728 k-points) on 4 vCPUs (Intel Xeon).", "Together these used 4.3 vCPU-hours.", "These runs were for 5 cuts of its faces together."]}}